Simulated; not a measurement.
{"material": "amorphous SiO₂/largely crystalline HfO₂ with an oxide layer of 75% Ti and 25% Hg", "family": "dipole layers between amorphous silica and largely crystalline hafnia", "design": {"dopant": "Ti", "codopant": "Hg", "share": 25}, "added_cations_1e14_per_cm2": {"Hg": 1.81, "Ti": 5.44}, "method": "Learned potentials made this structure. NEP89 quenched the two films, and PET-MAD relaxed them, and then, with every mass set to 25 u, melted the middle of the stack at 5000 K, held it at 3200 K for 4.5 ps, cooled it to 1400 K in 9 ps and then to 100 K, and relaxed it. r²SCAN at 500 eV (PAW, Γ point, dipole correction) then relaxed it for up to 12 steps, towards 0.12 eV/Å. Atoms tagged 0 stayed where the potentials put them, and those tagged 2 moved as one body. The undoped stacks' and crystalline oxides' values were calculated beforehand in the DFT code, with the same PAW files. A threshold shift is the vacuum step of a blank, which is the same stack with a layer of HfO₂, less this stack's.", "check_against_measurements": "This method missed its check: for six elements, differences between mean shifts were 0.32 V off, where 0.25 was allowed and predicting no change gives 0.44. That supports a large change's direction, and not its size. The other quantities are unchecked. No measured shift was compared for Hg. Measured with Ti alone, in other stacks: about +0.25 V for 1 nm of its oxide (Maeng et al., Applied Physics Letters 96, 082905, 2010).", "limits": "There is no silicon channel, gate metal or fixed charge, and the layer was put at the interface by hand. The potentials have no explicit long-range electrostatics. PET-MAD's energies favour large dipoles more than r²SCAN's do, so it probably exaggerates differences between layers. The slab's free faces can set its gap. The melt's height is fixed by an assumed volume for each oxide, which the added thickness mostly repeats.", "note": "This is one small glass. Its step scatters from glass to glass by 0.6 to 1.2 V, depending on the layer, so only the mean of many is a prediction. A state's shares are as the DFT code divides it among the atoms, and another division would give other shares.", "zero_of_the_shifts": "The blank only adds HfO₂ to HfO₂, which should shift nothing, yet its vacuum step lies 0.26 ± 0.05 V from that of the stack with no layer, for an unknown cause. So the zero of these shifts is unsure by about that much, and those from the blank were mostly more negative than the measured ones.", "threshold_shift_of_all_cells_V": {"mean": -0.39, "standard_error": 0.068, "cells": 112, "mean_from_the_stack_with_no_layer": -0.12}, "r2SCAN": {"vacuum_step_hafnia_less_silica_eV": -0.074, "slab_gap_eV": 1.601, "highest_filled_state_shares": {"O": 0.96, "Si": 0.0, "Hf": 0.04, "Ti": 0.0, "Hg": 0.0}, "lowest_empty_state_shares": {"O": 0.42, "Si": 0.0, "Hf": 0.04, "Ti": 0.07, "Hg": 0.46}, "threshold_shift_V": -1.514, "largest_force_left_eV_per_angstrom": 1.265, "dopants": {"Hg": {"effective_coordination_number": 3.84, "oxygen_bond_angstrom": 2.287, "share_of_its_oxygens_on_Si": 0.25, "share_of_its_oxygens_on_Hf": 0.75}, "Ti": {"effective_coordination_number": 4.63, "oxygen_bond_angstrom": 1.891, "share_of_its_oxygens_on_Si": 0.33, "share_of_its_oxygens_on_Hf": 0.43}}, "Si_O_Si_bridges": 43, "oxygens_on_one_Si": 11, "O_O_bonds": 0}, "structure_from_the_learned_potentials": {"cell_angstrom": [10.5, 10.5, 29.0], "elements": "O Si O O Si O O O O O O O Si Si O O Si Si O O Si O O O O O O Si Si O Si Si O Si Si Si O Si O O O Si Si O O O O O Si Si O O Si Si O O O O O O Si O O O O Si O O O O Si O O O O Hf O O Hf O O O O O O O Hf O O O O O O Hf O O O O Hf O O O Hf Hf O O Hf Hf O O O O O O O O Hf O Hf O Hf Hf O Hf O Hf O Hf O Hf Hf O Hf O O Hf O Hf Hf O O Hf O Hf Ti Ti O O O Ti O O Ti Hg O Ti O O Ti O O O O Hg O O", "tags": "1110101000100111000001001001111110110001010111110001001000010100101100101222221122111122212121221122121111222111111212221222212121112121222112111111111111111111111111", "positions_angstrom": [[0.519, 6.205, 11.489], [10.455, 0.636, 18.828], [8.41, 2.326, 12.339], [10.174, 3.996, 5.243], [4.575, 2.202, 10.86], [6.128, 1.006, 5.721], [9.087, 1.218, 14.865], [4.032, 7.667, 8.344], [0.287, 7.834, 7.559], [8.171, 8.088, 7.908], [5.277, 1.209, 9.863], [9.475, 1.37, 5.634], [5.433, 10.312, 6.615], [3.427, 4.454, 9.54], [9.672, 8.604, 9.915], [8.843, 10.27, 11.804], [9.619, 8.668, 8.308], [2.504, 10.096, 6.876], [2.319, 4.42, 5.621], [2.261, 8.677, 6.074], [0.765, 8.012, 6.014], [6.884, 7.053, 9.952], [1.303, 0.606, 6.504], [10.314, 9.224, 5.403], [8.22, 7.728, 12.034], [5.412, 8.695, 6.297], [7.575, 3.194, 5.545], [1.401, 7.55, 11.543], [4.131, 8.642, 12.177], [4.616, 5.273, 10.293], [6.81, 7.061, 11.568], [7.851, 1.028, 11.582], [10.192, 4.183, 9.873], [4.936, 7.294, 7.04], [5.206, 4.684, 11.744], [0.859, 4.732, 10.885], [6.409, 2.52, 7.847], [6.594, 1.3, 8.908], [6.242, 6.45, 7.487], [2.05, 5.148, 9.881], [8.523, 5.543, 8.467], [9.337, 8.785, 11.499], [10.264, 0.127, 6.288], [7.827, 1.243, 9.935], [1.297, 3.767, 12.08], [0.27, 0.644, 17.204], [6.529, 5.563, 12.118], [0.184, 6.333, 14.092], [9.132, 2.937, 5.951], [0.816, 5.0, 5.875], [6.099, 10.469, 8.098], [1.888, 7.88, 10.033], [6.217, 2.586, 6.222], [9.75, 4.507, 8.34], [0.301, 8.586, 12.223], [9.269, 3.171, 7.555], [0.504, 5.069, 7.473], [4.152, 6.164, 6.163], [0.719, 6.55, 5.311], [3.978, 9.186, 10.64], [3.755, 4.588, 6.394], [8.683, 2.779, 17.9], [2.544, 9.824, 8.469], [3.454, 4.271, 7.958], [6.439, 9.322, 18.084], [7.463, 6.754, 8.48], [3.373, 2.942, 10.098], [6.441, 0.651, 12.345], [3.888, 0.28, 6.474], [4.923, 3.544, 5.895], [3.157, 8.62, 9.359], [9.679, 10.195, 7.75], [9.228, 4.138, 20.099], [2.787, 2.396, 21.737], [0.061, 2.388, 21.932], [4.191, 7.638, 22.227], [2.819, 0.639, 23.688], [8.071, 0.64, 23.689], [0.935, 7.986, 14.947], [9.232, 0.816, 20.032], [0.055, 5.884, 21.936], [8.065, 4.139, 23.703], [0.226, 3.071, 16.2], [0.521, 2.29, 19.055], [3.474, 1.77, 17.786], [1.469, 7.8, 18.862], [9.438, 4.135, 22.228], [2.815, 4.136, 23.698], [0.38, 0.633, 23.747], [6.352, 2.284, 14.645], [2.778, 5.882, 21.74], [9.198, 7.611, 20.068], [8.028, 5.882, 21.742], [7.86, 5.878, 19.663], [8.038, 2.398, 21.742], [0.062, 9.383, 21.928], [2.75, 7.751, 12.485], [4.096, 7.788, 20.164], [1.529, 2.387, 23.32], [8.068, 7.636, 23.693], [9.235, 5.838, 18.204], [5.626, 7.642, 23.757], [2.655, 9.162, 19.636], [5.136, 0.52, 18.355], [3.928, 0.609, 20.052], [5.944, 2.481, 17.799], [4.191, 4.139, 22.227], [6.78, 2.39, 23.324], [5.308, 9.387, 21.936], [6.732, 7.67, 19.972], [1.322, 0.142, 19.587], [8.957, 4.114, 14.51], [6.432, 5.982, 18.133], [3.98, 3.81, 19.955], [5.774, 3.216, 11.308], [0.376, 7.636, 23.752], [5.14, 4.391, 18.43], [5.631, 0.639, 23.75], [9.443, 7.634, 22.224], [5.624, 4.139, 23.756], [5.263, 7.658, 18.558], [4.197, 0.641, 22.224], [2.816, 7.636, 23.695], [6.775, 5.888, 23.328], [5.312, 2.391, 21.934], [7.784, 2.507, 19.578], [5.304, 5.89, 21.941], [7.816, 9.438, 19.644], [2.785, 9.386, 21.739], [10.194, 7.648, 18.164], [2.627, 5.36, 16.697], [6.704, 0.726, 19.701], [1.528, 9.383, 23.32], [3.879, 1.591, 12.186], [8.037, 9.386, 21.74], [2.55, 2.388, 19.412], [0.374, 4.134, 23.754], [9.448, 0.635, 22.222], [6.778, 9.388, 23.322], [1.264, 10.021, 14.959], [9.483, 9.571, 18.491], [1.524, 5.883, 23.324], [6.65, 4.155, 19.833], [10.306, 3.959, 18.049], [0.181, 4.769, 14.951], [0.284, 1.333, 15.521], [4.034, 4.428, 12.791], [2.106, 4.477, 14.79], [1.312, 2.068, 14.077], [5.022, 0.941, 13.497], [1.934, 4.159, 18.257], [3.849, 2.101, 14.574], [8.166, 2.579, 14.137], [7.507, 9.037, 15.287], [10.051, 8.13, 16.248], [5.021, 2.416, 16.012], [5.54, 7.864, 12.164], [3.896, 9.281, 18.048], [2.514, 3.238, 13.459], [4.354, 4.1, 16.46], [5.037, 0.471, 16.166], [2.457, 7.238, 15.868], [4.274, 9.741, 13.369], [3.087, 10.236, 15.834], [3.962, 6.112, 18.003], [0.516, 5.524, 16.612]]}, "structure_after_r2SCAN": {"cell_angstrom": [10.5, 10.5, 29.0], "elements": "O Si O O Si O O O O O O O Si Si O O Si Si O O Si O O O O O O Si Si O Si Si O Si Si Si O Si O O O Si Si O O O O O Si Si O O Si Si O O O O O O Si O O O O Si O O O O Si O O O O Hf O O Hf O O O O O O O Hf O O O O O O Hf O O O O Hf O O O Hf Hf O O Hf Hf O O O O O O O O Hf O Hf O Hf Hf O Hf O Hf O Hf O Hf Hf O Hf O O Hf O Hf Hf O O Hf O Hf Ti Ti O O O Ti O O Ti Hg O Ti O O Ti O O O O Hg O O", "tags": "1110101000100111000001001001111110110001010111110001001000010100101100101222221122111122212121221122121111222111111212221222212121112121222112111111111111111111111111", "positions_angstrom": [[0.47, 6.26, 11.37], [10.864, 0.544, 18.596], [8.542, 2.384, 12.26], [10.174, 3.996, 5.243], [4.675, 2.216, 10.873], [6.128, 1.006, 5.721], [9.267, 1.122, 14.739], [4.032, 7.667, 8.344], [0.287, 7.834, 7.559], [8.171, 8.088, 7.908], [5.295, 1.17, 9.886], [9.475, 1.37, 5.634], [5.433, 10.312, 6.615], [3.505, 4.474, 9.533], [9.692, 8.596, 9.92], [8.979, 10.346, 11.77], [9.619, 8.668, 8.308], [2.504, 10.096, 6.876], [2.319, 4.42, 5.621], [2.261, 8.677, 6.074], [0.765, 8.012, 6.014], [6.925, 7.12, 9.957], [1.303, 0.606, 6.504], [10.314, 9.224, 5.403], [8.226, 7.841, 12.078], [5.412, 8.695, 6.297], [7.575, 3.194, 5.545], [1.398, 7.564, 11.495], [4.165, 8.625, 12.151], [4.757, 5.266, 10.215], [6.873, 7.094, 11.564], [7.948, 1.068, 11.542], [10.266, 4.178, 9.854], [4.936, 7.294, 7.04], [5.387, 4.689, 11.637], [0.902, 4.78, 10.857], [6.409, 2.52, 7.847], [6.594, 1.3, 8.908], [6.242, 6.45, 7.487], [2.16, 5.199, 9.942], [8.523, 5.543, 8.467], [9.38, 8.831, 11.486], [10.264, 0.127, 6.288], [7.844, 1.252, 9.914], [1.37, 3.91, 12.128], [0.438, 0.594, 16.952], [6.689, 5.564, 12.063], [0.499, 6.289, 13.907], [9.132, 2.937, 5.951], [0.816, 5.0, 5.875], [6.099, 10.469, 8.098], [1.912, 7.907, 10.022], [6.217, 2.586, 6.222], [9.75, 4.507, 8.34], [0.336, 8.602, 12.231], [9.269, 3.171, 7.555], [0.504, 5.069, 7.473], [4.152, 6.164, 6.163], [0.719, 6.55, 5.311], [4.02, 9.166, 10.63], [3.755, 4.588, 6.394], [9.045, 2.581, 17.686], [2.544, 9.824, 8.469], [3.454, 4.271, 7.958], [7.07, 9.214, 17.618], [7.463, 6.754, 8.48], [3.462, 2.983, 10.155], [6.582, 0.658, 12.371], [3.888, 0.28, 6.474], [4.923, 3.544, 5.895], [3.18, 8.632, 9.341], [9.679, 10.195, 7.75], [9.593, 3.955, 19.839], [3.175, 2.232, 21.488], [0.45, 2.223, 21.683], [4.58, 7.473, 21.978], [3.208, 0.475, 23.439], [8.459, 0.475, 23.44], [1.298, 7.944, 14.672], [9.628, 0.643, 19.758], [0.443, 5.72, 21.687], [8.453, 3.974, 23.454], [0.573, 2.99, 15.978], [0.935, 2.156, 18.853], [3.897, 1.68, 17.506], [1.917, 7.666, 18.564], [9.826, 3.97, 21.978], [3.204, 3.972, 23.449], [0.769, 0.468, 23.498], [6.568, 2.409, 14.53], [3.167, 5.718, 21.491], [9.627, 7.451, 19.796], [8.417, 5.718, 21.493], [8.226, 5.734, 19.438], [8.426, 2.234, 21.493], [0.45, 9.218, 21.679], [2.733, 7.775, 12.502], [4.536, 7.657, 19.882], [1.917, 2.223, 23.071], [8.456, 7.471, 23.444], [9.584, 5.657, 17.987], [6.015, 7.478, 23.508], [3.108, 9.023, 19.395], [5.566, 0.408, 18.052], [4.332, 0.476, 19.744], [6.299, 2.392, 17.596], [4.58, 3.974, 21.978], [7.168, 2.226, 23.075], [5.696, 9.223, 21.686], [7.142, 7.59, 19.651], [1.76, -0.011, 19.226], [9.214, 4.098, 14.456], [6.826, 5.844, 17.889], [4.345, 3.662, 19.724], [5.925, 3.207, 11.238], [0.765, 7.471, 23.503], [5.51, 4.305, 18.25], [6.019, 0.474, 23.501], [9.831, 7.469, 21.975], [6.012, 3.974, 23.507], [5.67, 7.527, 18.265], [4.585, 0.476, 21.974], [3.204, 7.471, 23.446], [7.163, 5.723, 23.078], [5.701, 2.227, 21.685], [8.119, 2.362, 19.371], [5.693, 5.726, 21.692], [8.262, 9.281, 19.417], [3.174, 9.222, 21.49], [10.633, 7.395, 17.94], [2.951, 5.316, 16.544], [7.081, 0.524, 19.417], [1.916, 9.218, 23.07], [4.019, 1.641, 12.23], [8.426, 9.221, 21.491], [2.974, 2.221, 19.216], [0.762, 3.97, 23.504], [9.836, 0.47, 21.973], [7.166, 9.223, 23.072], [1.498, 9.986, 14.813], [9.946, 9.357, 18.254], [1.912, 5.718, 23.075], [7.014, 4.031, 19.628], [10.648, 3.812, 17.852], [0.477, 4.726, 14.745], [0.586, 1.33, 15.172], [4.202, 4.451, 12.69], [2.402, 4.379, 14.68], [1.513, 1.978, 13.777], [5.175, 0.896, 13.549], [2.289, 4.048, 18.029], [4.02, 2.13, 14.538], [8.358, 2.598, 14.055], [8.864, 9.859, 16.125], [10.313, 8.047, 16.0], [5.25, 2.433, 15.91], [5.538, 7.785, 12.172], [4.391, 9.175, 17.775], [2.783, 3.252, 13.265], [4.672, 4.105, 16.29], [5.374, 0.405, 15.773], [2.753, 7.195, 15.648], [4.339, 9.74, 13.313], [3.313, 10.231, 15.763], [4.34, 6.028, 17.823], [0.837, 5.484, 16.432]]}, "run_times": ["melt and quench of 2 cells with the learned potential PET-MAD, 64 runs (166 atoms): 3,304 to 5,383 s each on 4 vCPUs (AMD EPYC, Intel Xeon).", "r²SCAN relaxation, 123 runs (166 atoms): 114 to 1,283 s each on 16 vCPUs (AMD EPYC, Intel Xeon).", "HSE06 single point, 4 runs (166 atoms): 434 to 530 s each on 16 vCPUs (AMD EPYC)."]}